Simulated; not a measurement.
{"formula": "NaNpI6", "space_group": "R-3", "property": "orbital make-up of the electronic states", "method": {"name": "r²SCAN+U (U = 1 eV on Np), with Löwdin's projections of the states", "program": "dft", "known_error": "We haven't tested it with a U on an f shell, and without a U another choice of orbitals often changes a share by 10 to 60% of itself, and typically moves a centre by 0.1 eV, or by 0.3 for an early metal's d and 0.7 for a metal's p."}, "notes": ["The DFT code projects the states on free atoms' orbitals, made orthogonal by Löwdin's method, and our own script averages over energy, so counts and shares are approximate.", "A shell's centre is the mean energy of the middle 80% of its filled states, over all its element's atoms, and its marks are the means around their 10% and 90% points. Its count includes its share of the bonds, so a formally empty shell has one too.", "Energies are from the valence-band top, and states are counted down to −12 eV, or −17 for Np 6d and I 5p. A shell may have gaps between its marks, so its centre is a mean and needn't be a level. Weight in a distant band can pull a mark far out, and the centre too.", "The U lowers the filled states of the shell that it acts on and raises the empty ones, so these figures depend on its size.", "In reality the 5f states of Np are much changed by spin–orbit coupling and by correlation, which are left out, so their figures are only a rough guide.", "The shares of the highest filled and the lowest empty state are means over any states that are degenerate with them. Those within 0.3 eV can differ, since a flatter band nearby can outweigh that state.", "The rest of the states lies in shells that aren't named, such as most elements' outer s, or in no orbital, as between the atoms. Most metals' empty p shells aren't projected on, so their neighbours' counts and shares take in part of that weight.", "The d shell of Np is wide enough to take in part of the neighbours' states, so its weight in the filled states can be too high.", "These states are calculated without spin–orbit coupling, which would split I 5p.", "The remaining notes are on the crystal's structure and ground state.", "The ground state's moments on neptunium are the spins alone, without the orbital moments that spin–orbit coupling brings. The real moments on neptunium, and their order, may be quite different, or they may vanish.", "r²SCAN+U can choose the wrong magnetic order, or give one to a crystal that really has none."], "caution": "The crystal's structure or ground state is in some doubt; see the notes after the results.", "values": {"filled_shells": {"Np 6d": {"electrons_per_atom": 2.4, "centre_eV": null, "lower_mark_eV": null, "upper_mark_eV": -1.1}, "Np 5f": {"electrons_per_atom": 3.9, "centre_eV": -1.31, "lower_mark_eV": -1.8, "upper_mark_eV": -0.5}, "I 5p": {"electrons_per_atom": 5.2, "centre_eV": -1.19, "lower_mark_eV": -2.4, "upper_mark_eV": -0.2}}, "shares_within_0.3_eV_of_the_valence_band_top_percent": {"I 5p": 95, "Np 5f": 4, "Np 6d": 1, "the rest": 1}, "shares_within_0.3_eV_of_the_conduction_band_bottom_percent": {"I 5p": 64, "Np 5f": 34, "the rest": 2}, "shares_of_the_highest_filled_state_percent": {"I 5p": 98, "Np 6d": 1, "the rest": 1}, "shares_of_the_lowest_empty_state_percent": {"I 5p": 53, "Np 5f": 44, "the rest": 2}}, "structure": {"cell": {"a": 7.46, "c": 21.636}, "sites": [["Na", "3a", 0, 0, 0], ["Np", "3b", 0, 0, 0.5], ["I", "18f", 0.0199, 0.3309, 0.4192]], "relaxed_in": "r²SCAN+U (U = 1 eV on Np)", "starting_structure": "a calculated one from the Alexandria database"}, "ground_state": {"method": "r²SCAN+U", "program": "dft", "energy_above_hull_meV_per_atom": 143, "magnetic_order": "antiferromagnetic"}, "notes_on_the_results": {"notes": ["Part of Np 6d lies far down, among the s bands, which pull its lower mark down to −11.4 eV, and can pull its centre too, which comes out at −2.99 eV, so neither is given as a value.", "The remaining notes are on the crystal's structure and ground state.", "In its magnetic order, a distortion strains the crystal by up to 0.2% and shifts atoms by up to 0.01 Å, which is averaged out in the structure that is given.", "The electrons with a U may settle in several states, and this is the lowest that a search found in this cell."]}, "run_times": {"this_property": ["r²SCAN+U single point with density of states (16 atoms, 60 k-points, 360-point k-mesh for the density of states, spin-polarised): 5.1 min on 16 vCPUs (Intel Xeon)."]}}